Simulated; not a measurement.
{"formula": "InSiTe", "space_group": "R-3m", "property": "self-trapping of a carrier as a small polaron", "of": {"carrier": "electron"}, "method": {"name": "r²SCAN+rVV10 supercell at one k-point, searched from several distortions in PBEsol, with the carrier's self-interaction avoided by taking its energy from an orbital of the distorted, neutral cell and its forces from a run with a twentieth of it", "program": "VASP 6.6.1, with our DFT code for the permittivities", "known_error": "In 34 cases in oxides and halides, of which only three were free holes, it agreed with measurement on whether a carrier traps itself."}, "notes": ["A starting distortion around a single atom was calculated for In, and for no other element.", "The values leave out spin–orbit coupling.", "The remaining notes are on the crystal's structure and ground state.", "Without spin–orbit coupling, a narrow gap in r²SCAN+rVV10 of a compound of Sb, Te, Hg or Tl can be too wide as well as too narrow.", "With spin–orbit coupling a gap in r²SCAN+rVV10 is usually too narrow, so it needn't be nearer the real one than the gap without."], "caution": "The crystal's structure or ground state is in some doubt; see the notes after the results.", "values": {"trapping_energy_eV": 0.0}, "structure": {"cell": {"a": 4.104, "c": 36.788}, "sites": [["In", "6c", 0, 0, 0.2463], ["Si", "6c", 0, 0, 0.1761], ["Te", "6c", 0, 0, 0.3799]], "relaxed_in": "r²SCAN+rVV10", "starting_structure": "a guess, made by putting other elements into a structure that a learned potential had relaxed, and scaling its cell"}, "ground_state": {"method": "r²SCAN+rVV10", "program": "our DFT code", "energy_above_hull_meV_per_atom": 100, "magnetic_order": "none"}, "notes_on_the_results": {"notes": ["The supercell has 48 atoms, and its images lie 10.9 Å apart. In that cell, at one mean-value k-point, away from Γ, VASP relaxed four starting distortions with PBEsol, in which none bound the electron, and then the likeliest of them with r²SCAN+rVV10. In r²SCAN+rVV10, at that k-point, the undistorted cell's lowest empty orbital is 78% on Si, 11% on Te and 11% on In, counting only what lies within spheres about the atoms, which would miss much of it if it is s-like.", "No self-trapped electron was found. From the likeliest starting structure it spread too far to count as localised in both functionals, even when the forces that it exerts on the atoms were artificially increased. So the trapping energy is given as 0. A large polaron, wider than the cell, isn't ruled out.", "The remaining notes are on the crystal's structure and ground state.", "The crystal's relaxation moved far from the starting structure."]}, "run_times": {"this_property": ["Our DFT code, r²SCAN single point, 2 runs (6 atoms): 5 s (256 k-points) and 7 s (64 k-points) on 4 vCPUs (AMD EPYC).", "Our DFT code, r²SCAN single point with band energies, 2 runs (6 atoms, 128 k-points): 5 s (bands at 3 k-points) and 8 s (bands at 89 k-points) on 4 vCPUs (AMD EPYC).", "Our DFT code, r²SCAN DFPT Γ-point phonons, permittivity and Born charges with their ground state (6 atoms, 256 k-points, further k-points of its own for the field's response): 70 s on 16 vCPUs (AMD EPYC)."]}}